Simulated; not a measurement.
{"formula": "Zr2ON2", "space_group": "P1", "property": "relaxed structure and formation energy", "method": {"name": "r²SCAN", "program": "dft", "known_error": "On compounds other than oxides and halides in our tests, it missed measured formation enthalpies by 0.06 eV per atom and volumes by 1.6% on average. Its competing phases and elements may have used any of our builds. Put on one zero, their energies agreed within 0.13 meV per atom in nine of ten, but about one magnetic run in fifty ended in another state."}, "notes": ["A learned potential took the relaxation's first steps, and DFT finished it. No distortion of lower symmetry was looked for, except any that an order of spins or orbitals brings, so the crystal may be unstable against one.", "The hull is built from a list of measured and predicted phases of these elements, in the same method. Most of those were relaxed by a learned potential and then loosely by DFT, which in a few left the potential's cell as it was.", "In our tests the cohesive energies of 22 transition metals missed by 0.4 eV per atom on average, and a compound carries its elements' errors in proportion.", "A label such as Zr1 counts that element's sites, in the structure's order.", "The formation energy is relative to ω-Zr (lower in r²SCAN than its usual form), O₂ molecules and N₂ molecules.", "The gap in r²SCAN is typically 20 to 30% too narrow, by our tests."], "values": {"formation_energy_eV_per_atom": -2.402, "energy_above_hull_meV_per_atom": 0, "cohesive_energy_eV_per_atom": 7.16, "band_gap_eV": 2.2, "gap_is_direct": false, "least_direct_gap_eV": 2.24, "density_g_per_cm3": 5.76, "volume_Å3_per_atom": 13.06, "magnetic_order": "none", "dimensions_of_bonding": 3, "is_polar": true, "nearest_neighbours_Å": {"Zr–N": 2.1, "Zr–O": 2.1}, "neighbours": {"Zr1, Zr12, Zr14 and Zr16": "3 N at 2.11 to 2.22 Å and 3 O at 2.10 to 2.24 Å", "Zr2, Zr3, Zr4 and Zr9": "4 N at 2.10 to 2.26 Å and 2 O at 2.18 to 2.35 Å", "Zr5, Zr8, Zr10, Zr13 and Zr15": "5 N at 2.12 to 2.30 Å and 1 O at 2.22 to 2.33 Å", "Zr6": "3 N (1 at 2.10, 1 at 2.12 and 1 at 2.13 Å) and 3 O (1 at 2.21, 1 at 2.23 and 1 at 2.24 Å) [ZrN₃O₃ octahedron, angles 79 to 104°]", "Zr7 and Zr11": "4 N at 2.11 to 2.28 Å and 2 O at 2.20 to 2.26 Å", "O1, O2, O3, O4, O5, O6, O7 and O8": "4 Zr at 2.10 to 2.35 Å", "N1, N2, N3, N4, N5, N6, N7, N8, N10, N12, N13, N15 and N16": "4 Zr at 2.10 to 2.30 Å", "N9, N11 and N14": "4 Zr at 2.11 to 2.19 Å"}, "shortest_distances_of_other_pairs_Å": {"Zr–Zr": 3.24}, "lowest_mixture_of_other_formulas": [{"formula": "Zr3O3N2", "space_group": "Cm", "share_of_atoms": 0.533, "formation_energy_eV_per_atom": -2.903, "structure_is_from": "the Materials Project"}, {"formula": "Zr3N4", "space_group": "Pnma", "share_of_atoms": 0.467, "formation_energy_eV_per_atom": -1.806, "structure_is_from": "the Materials Project"}], "energy_above_that_mixture_meV_per_atom": -11}, "structure": {"cell": {"a": 8.762, "b": 8.778, "c": 8.803, "alpha": 109.57, "beta": 109.33, "gamma": 109.35}, "sites": [["Zr", "1a", 0, 0, 0], ["Zr", "1a", 0.0008, 0.4909, 0.4975], ["Zr", "1a", 0.0343, 0.7042, 0.246], ["Zr", "1a", 0.2158, 0.1814, 0.4654], ["Zr", "1a", 0.2426, 0.4533, 0.2082], ["Zr", "1a", 0.2614, 0.9633, 0.7174], ["Zr", "1a", 0.2931, 0.7507, 0.9748], ["Zr", "1a", 0.4719, 0.2232, 0.1897], ["Zr", "1a", 0.4891, 0.9302, 0.429], ["Zr", "1a", 0.5029, 0.4303, 0.9378], ["Zr", "1a", 0.5298, 0.7067, 0.7553], ["Zr", "1a", 0.7147, 0.6716, 0.4691], ["Zr", "1a", 0.7391, 0.4628, 0.715], ["Zr", "1a", 0.7434, 0.967, 0.2202], ["Zr", "1a", 0.7817, 0.2553, 0.9661], ["Zr", "1a", 0.9566, 0.2133, 0.684], ["O", "1a", 0.024, 0.495, 0.7665], ["O", "1a", 0.2011, 0.9498, 0.942], ["O", "1a", 0.2127, 0.1983, 0.7309], ["O", "1a", 0.4807, 0.708, 0.4915], ["O", "1a", 0.7447, 0.0012, 0.9894], ["O", "1a", 0.7614, 0.9263, 0.4537], ["O", "1a", 0.9709, 0.9159, 0.2025], ["O", "1a", 0.9745, 0.7437, 0.4821], ["N", "1a", 0.0096, 0.4548, 0.2529], ["N", "1a", 0.0227, 0.2201, 0.943], ["N", "1a", 0.2338, 0.6873, 0.1685], ["N", "1a", 0.2579, 0.2303, 0.2595], ["N", "1a", 0.2801, 0.7243, 0.7032], ["N", "1a", 0.2886, 0.9731, 0.4889], ["N", "1a", 0.4728, 0.4293, 0.6722], ["N", "1a", 0.4909, 0.4796, 0.1886], ["N", "1a", 0.5141, 0.6964, 0.9923], ["N", "1a", 0.518, 0.184, 0.9517], ["N", "1a", 0.5219, 0.0071, 0.2296], ["N", "1a", 0.7066, 0.1903, 0.6814], ["N", "1a", 0.7216, 0.4217, 0.4476], ["N", "1a", 0.7815, 0.5101, 0.9895], ["N", "1a", 0.7928, 0.7381, 0.7522], ["N", "1a", 0.9874, 0.2324, 0.4492]], "relaxed_in": "r²SCAN", "before_relaxation": {"source": "a calculated one from the Materials Project", "space_group": "P1", "cell": {"a": 8.766, "b": 8.782, "c": 8.806, "alpha": 109.57, "beta": 109.33, "gamma": 109.35}, "sites": [["Zr", "1a", 0, 0, 0], ["Zr", "1a", 0.0008, 0.4909, 0.4974], ["Zr", "1a", 0.0343, 0.7042, 0.246], ["Zr", "1a", 0.2157, 0.1813, 0.4653], ["Zr", "1a", 0.2426, 0.4533, 0.2081], ["Zr", "1a", 0.2612, 0.9632, 0.7172], ["Zr", "1a", 0.2931, 0.7507, 0.9747], ["Zr", "1a", 0.4719, 0.2231, 0.1897], ["Zr", "1a", 0.489, 0.9301, 0.429], ["Zr", "1a", 0.5028, 0.4301, 0.9376], ["Zr", "1a", 0.5297, 0.7066, 0.7552], ["Zr", "1a", 0.7146, 0.6716, 0.469], ["Zr", "1a", 0.7392, 0.4628, 0.715], ["Zr", "1a", 0.7434, 0.9669, 0.2202], ["Zr", "1a", 0.7816, 0.2552, 0.966], ["Zr", "1a", 0.9568, 0.2133, 0.6839], ["O", "1a", 0.024, 0.4949, 0.7664], ["O", "1a", 0.2011, 0.9499, 0.942], ["O", "1a", 0.2127, 0.1982, 0.7307], ["O", "1a", 0.4806, 0.7078, 0.4913], ["O", "1a", 0.7447, 0.0012, 0.9893], ["O", "1a", 0.7613, 0.9262, 0.4537], ["O", "1a", 0.9709, 0.9159, 0.2025], ["O", "1a", 0.9745, 0.7436, 0.482], ["N", "1a", 0.0096, 0.4547, 0.2528], ["N", "1a", 0.0227, 0.22, 0.9429], ["N", "1a", 0.2337, 0.6872, 0.1683], ["N", "1a", 0.2579, 0.2303, 0.2595], ["N", "1a", 0.2801, 0.7242, 0.7031], ["N", "1a", 0.2886, 0.9731, 0.4888], ["N", "1a", 0.4727, 0.4292, 0.6721], ["N", "1a", 0.4909, 0.4795, 0.1885], ["N", "1a", 0.514, 0.6962, 0.9922], ["N", "1a", 0.5179, 0.1839, 0.9516], ["N", "1a", 0.5218, 0.007, 0.2295], ["N", "1a", 0.7065, 0.1902, 0.6813], ["N", "1a", 0.7216, 0.4216, 0.4475], ["N", "1a", 0.7814, 0.51, 0.9894], ["N", "1a", 0.7928, 0.7381, 0.7521], ["N", "1a", 0.9874, 0.2323, 0.4492]]}}, "notes_on_the_results": {"notes": ["Through its 1 to 3 O and 3 to 5 N, each Zr shares edges with 6 Zr, and corners with 6 Zr (Zr–N/O–Zr 121 to 130°).", "Another structure of this formula, one from the Materials Project in space group P1 too, lies 3 meV per atom below the crystal, which counts as a tie, and has nearly the same volume.", "No moments survive from a start with parallel spins.", "The band gap is indirect, from the zone-boundary point k = (0.5, −0.5, 0.5) to Γ. The least direct gap lies at Γ. Here k is in the reciprocal axes of the conventional cell."]}, "run_times": {"relaxation_and_ground_state": ["The learned potential PET-MAD, first guess at the structure, which DFT may not use (40 atoms): 19 s on 4 vCPUs (AMD EPYC).", "r²SCAN single point, 2 runs (40 atoms): 35 s (3×3×3 k-mesh, spin-polarised) and 49 s (96 k-points) on 16 vCPUs (AMD EPYC).", "r²SCAN relaxation (40 atoms, 3×3×3 k-mesh, 6 steps): 32 s on 16 vCPUs (AMD EPYC).", "r²SCAN single point with band energies, 3 runs (40 atoms, 3×3×3 k-mesh): from 19 s (bands at 15 k-points) to 55 s (bands at 120 k-points) on 16 vCPUs (AMD EPYC), summing to 1.8 min.", "Together these used 60 vCPU-minutes."]}}